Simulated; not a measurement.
{"formula": "MgS", "space_group": "Fm-3m", "property": "relaxed structure and ground state", "method": {"name": "vdW-DF-cx", "program": "VASP 6.6.1", "in_general": "The crystal is relaxed with density functional theory in VASP, a plane-wave PAW code, using vdW-DF-cx, a nonlocal van der Waals functional, with spin. DFT starts from a learned potential's guess (PET-MAD or PET-OMat) where that lies near the starting structure, and from the starting structure too where the guess goes far. A few collinear magnetic orders are tried wherever a moment survives, and the relaxation keeps the starting symmetry unless such an order lowers it. All this is at 0 K, for perfectly ordered crystals, without zero-point energy, spin–orbit coupling or a Hubbard U. VASP gives the energies, forces and stresses, and our own optimiser moves the atoms and the cell, with the stress corrected for the finite cutoff."}, "values": {"volume_Å3_per_atom": 17.63, "density_g_per_cm3": 2.65, "formation_energy_eV_per_atom": -1.556, "band_gap_eV": 2.87, "least_direct_gap_eV": 3.79, "magnetic_order": "none"}, "structure": {"cell": {"a": 5.205}, "sites": [["Mg", "4a", 0, 0, 0], ["S", "4b", 0.5, 0.5, 0.5]], "relaxed_in": "vdW-DF-cx", "starting_structure": "a measured one from the Crystallography Open Database", "before_relaxation": {"space_group": "Fm-3m", "cell": {"a": 5.203}, "sites": [["Mg", "4a", 0, 0, 0], ["S", "4b", 0.5, 0.5, 0.5]]}}, "measured": ["Measured at an unlisted temperature: a = 5.203 Å (Wyckoff, Crystal Structures, volume 1, 1963; COD 9008672). The relaxed volume is 0.1% larger."], "notes_on_the_results": {"notes": ["Relaxed MgS: space group Fm-3m, 2 atoms in the primitive cell, 17.63 Å³ per atom, 2.65 g/cm³", "Neighbours: Mg has 6 S at 2.60 Å [MgS₆ octahedron]. S has 6 Mg at 2.60 Å. The shortest Mg–Mg distance is 3.68 Å.", "Formation energy: −1.556 eV per atom, from hcp Mg (space group P6_3/mmc) and orthorhombic S₈ (space group Fddd).", "Magnetism: no moments survive from a start with parallel spins.", "Band gap (vdW-DF-cx): 2.87 eV, indirect, from Γ to X. The least direct gap is 3.79 eV, at Γ."]}, "run_times": {"this_calculation": ["VASP, vdW-DF-cx single point, 2 runs (2 atoms): 8 s (5×5×5 k-mesh, spin-polarised, light settings) and 9 s (8×8×8 k-mesh) on 16 vCPUs.", "The learned potential PET-OMat, finite-difference Hessian to precondition DFT's relaxation (2 atoms): 11 s on 4 vCPUs (AMD EPYC).", "VASP, vdW-DF-cx relaxation (2 atoms, 5×5×5 k-mesh, 3 steps): 16 s on 16 vCPUs (AMD EPYC).", "VASP, vdW-DF-cx single point with band energies (2 atoms, 6×6×6 k-mesh, bands at 108 k-points): 19 s on 16 vCPUs (Intel Xeon).", "Together these used 15 vCPU-minutes."]}}